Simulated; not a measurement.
{"formula": "Sr3SiP4", "space_group": "Pnma", "property": "orbital make-up of the electronic states", "method": {"name": "r²SCAN, with Löwdin's projections of the states", "program": "our DFT code", "known_error": "In our tests on 61 crystals, our DFT code and VASP agreed within 0.05 eV on a centre and 1 point on a share nine times in ten, but another choice of orbitals often changes a share by 10 to 60% of itself, and typically moves a centre by 0.1 eV, or by 0.3 for an early metal's d and 0.7 for a metal's p."}, "notes": ["Our DFT code projects the states on free atoms' orbitals, made orthogonal by Löwdin's method, and our own script averages over energy, so counts and shares are approximate.", "A shell's centre is the mean energy of the middle 80% of its filled states, over all its element's atoms, and its marks are the means around their 10% and 90% points. Its count includes its share of the bonds, so a formally empty shell has one too.", "Energies are from the valence-band top, and states are counted down to −17 eV. A shell may have gaps between its marks, so its centre is a mean and needn't be a level. Weight in a distant band can pull a mark far out, and the centre too.", "The shares of the highest filled and the lowest empty state are means over any states that are degenerate with them. Those within 0.3 eV can differ, since a flatter band nearby can outweigh that state.", "The rest of the states lies in shells that aren't named, such as most elements' outer s, or in no orbital, as between the atoms. Most metals' empty p shells aren't projected on, so their neighbours' counts and shares take in part of that weight.", "The empty d shell of Sr is projected on for the shares, and not for the counts.", "The d shell of Sr is wide enough to take in part of the neighbours' states, so its weight in the filled states can be too high.", "The remaining notes are on the crystal's structure and ground state.", "The gap in r²SCAN is typically 20 to 30% too narrow, by our tests."], "values": {"filled_shells": {"Si 3p": {"electrons_per_atom": 2.5, "centre_eV": null, "lower_mark_eV": null, "upper_mark_eV": -2.1}, "P 3p": {"electrons_per_atom": 4.3, "centre_eV": -2.05, "lower_mark_eV": -5.1, "upper_mark_eV": -0.4}}, "shares_within_0.3_eV_of_the_valence_band_top_percent": {"P 3p": 76, "Sr 4d": 19, "Si 3p": 1, "the rest": 4}, "shares_within_0.3_eV_of_the_conduction_band_bottom_percent": {"Sr 4d": 29, "P 3p": 27, "Si 3p": 13, "the rest": 31}, "shares_of_the_highest_filled_state_percent": {"P 3p": 76, "Sr 4d": 18, "Si 3p": 2, "the rest": 3}, "shares_of_the_lowest_empty_state_percent": {"Sr 4d": 39, "P 3p": 20, "Si 3p": 14, "the rest": 27}}, "structure": {"cell": {"a": 8.101, "b": 10.204, "c": 9.522}, "sites": [["Sr", "4c", 0.1668, 0.25, 0.0823], ["Sr", "8d", 0.0408, 0.5482, 0.3106], ["Si", "4c", 0.2705, 0.25, 0.5473], ["P", "4c", 0.0496, 0.25, 0.4073], ["P", "4c", 0.2065, 0.25, 0.7695], ["P", "8d", 0.1247, 0.5461, 0.9676]], "relaxed_in": "r²SCAN", "starting_structure": "a calculated one from the Alexandria database"}, "ground_state": {"method": "r²SCAN", "program": "our DFT code", "energy_above_hull_meV_per_atom": 60, "magnetic_order": "none"}, "notes_on_the_results": {"notes": ["Part of Si 3p lies far down, among the s bands, which pull its lower mark down to −10.0 eV, and can pull its centre too, which comes out at −5.30 eV, so neither is given as a value."]}, "run_times": {"this_property": ["Our DFT code, r²SCAN single point with density of states, 2 runs (32 atoms, 3×3×3 k-mesh, 252-point k-mesh for the density of states): 47 to 73 s each on 16 vCPUs (AMD EPYC).", "Of these, the runs added for the analysis of the shells (methods run: r²SCAN) used 13 vCPU-minutes.", "Of these, the runs added for the analysis of the band edges (methods run: r²SCAN) used 19 vCPU-minutes.", "A calculation may also rest on runs that weren't added for it."]}}